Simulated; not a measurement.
{"formula": "BaMn4O8", "space_group": "I4/m", "property": "vacancy", "of": {"defect": "O vacancy", "charge": 0}, "method": {"name": "r²SCAN+U (U = 1.7 eV on Mn) supercell, relaxed in a fixed cell", "program": "dft", "known_error": ""}, "notes": ["An element's sites are numbered in the order in which the structure lists them.", "The remaining notes are on the crystal's structure and ground state.", "r²SCAN+U can choose the wrong magnetic order, or give one to a crystal that really has none."], "caution": "The crystal's structure or ground state is in some doubt; see the notes after the results.", "values": {"formation_energy_with_its_atom_put_in_its_element_eV": null, "element_as": null, "change_of_net_moment_muB": null}, "structure": {"cell": {"a": 9.622, "c": 3.11}, "sites": [["Ba", "2a", 0, 0, 0], ["Mn", "8h", 0.1516, 0.3361, 0], ["O", "8h", 0.0418, 0.6675, 0], ["O", "8h", 0.3055, 0.6507, 0]], "relaxed_in": "r²SCAN+U (U = 1.7 eV on Mn)", "starting_structure": "a calculated one from the Materials Project"}, "ground_state": {"method": "r²SCAN+U", "program": "dft", "energy_above_hull_meV_per_atom": 56, "magnetic_order": "ferromagnetic"}, "notes_on_the_results": {"notes": ["Its energy isn't settled. The crystal itself has a lower form, into which the defect lets it relax. With the atom put back, the supercell of 65 atoms relaxes to 5 meV per atom under the crystal, or 0.31 eV in all. There Ba has moved furthest, by 0.19 Å, and to within 0.1 Å the space group is Cm. In a metal, so small a gain may come from the sampling of k-points. In a supercell of 65 atoms that repeats every 9.6 Å, the calculation gave 2.23 eV for the vacancy on O1, against O₂'s fitted energy. The vacancy is set against the supercell relaxed without it, which lies 0.31 eV under the undistorted crystal. The cell's net moment changed by +2.00 μB. A lone vacancy's energy in this crystal may be very different, so nothing here counts as a value. A learned potential (PET-OMat) finds the crystal itself ready to distort, as DFT does, so DFT started from the undistorted crystal. Other minima weren't looked for, and one may be lower.", "The remaining notes are on the crystal's structure and ground state.", "The crystal's relaxation began in space group C2/m with 13 atoms in the primitive cell, and ended within 0.03 Å of the higher symmetry of space group I4/m.", "Another structure of this formula, one from the Materials Project in space group P-1, lies 23 meV per atom below the crystal.", "The crystal comes out as a metal with its U, which suits insulators: a U favours moments, and an order of charges or orbitals that would open a gap can be missed."]}, "run_times": {"this_property": ["The learned potential PET-OMat, relaxations of a supercell with a vacancy (64 atoms, 4 defect positions): 86 s on 16 vCPUs (AMD EPYC).", "r²SCAN+U relaxation in a fixed cell, 5 runs (3×3×3 k-mesh, spin-polarised): from 3.5 min (64 atoms, 13 steps) to 4.8 min (64 atoms, 18 steps) on 16 vCPUs (AMD EPYC), summing to 20 min.", "r²SCAN+U single point, 4 runs (spin-polarised): from 98 s (13 atoms, 960 k-points) to 8.2 min (64 atoms, 192 k-points) on 16 vCPUs (AMD EPYC), summing to 26 min.", "r²SCAN+U single point (13 atoms, 135 k-points, spin-polarised): 17 s on 4 vCPUs (AMD EPYC).", "Together these used 13 vCPU-hours.", "Its runs, timed or not, include those on the perfect crystal, but not any shared ones behind its element's energy."]}}